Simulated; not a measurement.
{"material": "amorphous Ge₂₈Sb₅Se₄₃Te₂₄", "family": "infrared chalcogenide glasses", "design": {"base": "Se", "second": "Te", "second_percent": 24, "third": "Ge", "third_percent": 28, "fourth": "Sb", "fourth_percent": 5}, "nominal_atomic_percent": {"Ge": 28.0, "Sb": 5.0, "Se": 43.0, "Te": 24.0}, "method": "One cell of this glass, which learned potentials quenched from the melt and DFT then relaxed. One cell's values scatter about the glass's. The melts were cooled under a load, which was chosen to bring six trial glasses near their measured densities. So fast a quench leaves more disorder than a real glass has, and the composition may really crystallise or unmix. VASP then calculated the cells in r²SCAN+rVV10 at one k-point, without spin. A learned potential proposes how the ions follow a strain or a field, and directions in which it slides are pinned. That can leave one cell's modulus a fifth too high. The moduli are Voigt's averages, an upper bound. Neighbours are counted within 0.4 Å of the sum of their covalent radii but not across four-membered rings, and their means are over the atoms. The mean bond length averages each kind of bond's median. The formation energy is from the elements' crystals and molecules, with no correction. The electrons' responses are plain r²SCAN's. The spectrum is of independent electrons on a finer mesh, with the empty bands raised by HSE06's shift. Tauc's line is fitted where α is 100,000 to 400,000 per cm. The index is at 1550 nm, from that spectrum alone. The index leaves out the defects' absorption, below the Tauc gap or under 0.25 eV in r²SCAN. A nearly gapless cell's index can be a fifth from the others'.", "check_against_measurements": {"summary": "Against measurements on chalcogenide films and glasses, this method's mean error, and its root-mean-square error in a change, were: density 3% low and 4% (32 cases, and 1 with no value); Young's modulus 14% low and 20% (32 cases); index 7% high and 11% (18 cases); dielectric constant κ 4% high and 24% (8 cases, and 2 with no value); Tauc gap 22% low and 29% (27 cases). Over amorphous materials of all sorts, they were 1% high and 2% for 50 bond lengths, and 1% high and 13% for 53 coordination numbers. Between like materials the Tauc gap did no better than predicting no change. There were too few cases to judge dielectric constant κ. No formation energy or thermal conductivity was compared.", "properties": {"density": {"bar": "met", "least_change_taken_as_resolved": "10%"}, "Young's modulus": {"bar": "missed, with an error in a change of 20%, against a bar of 13% and 44% for predicting no change", "least_change_taken_as_resolved": "22%"}, "refractive index": {"bar": "missed, with an error in a change of 11%, against a bar of 3.5% and 22% for predicting no change", "least_change_taken_as_resolved": "13%"}, "mean bond length": {"bar": "missed, with an error in a change of 2.7% among films, against a bar of 2% and 22% for predicting no change", "least_change_taken_as_resolved": "4%"}, "mean coordination number": {"bar": "missed, with an error in a change of 13% (15% among films), against a bar of 10% and 69% for predicting no change", "least_change_taken_as_resolved": "17%"}}, "failed": {"Tauc gap, between like materials": "an error in a change of 29%, against a bar of 9% and 24% for predicting no change"}}, "atoms_in_the_cell": {"Ge": 28, "Sb": 6, "Se": 43, "Te": 24}, "density_g_per_cm3": 4.791, "youngs_modulus_gpa": 18.363, "mean_coordination": 2.614, "mean_bond_length_angstrom": 2.509, "formation_energy_ev_per_atom": -0.111, "static_dielectric_constant": 15.627, "refractive_index": 3.108, "tauc_gap_ev": 1.096, "bulk_modulus_gpa": 14.022, "shear_modulus_gpa": 7.163, "electronic_dielectric_constant": 8.986, "hse06_gap_between_levels_at_gamma_ev": 1.175, "failures": [], "structure_from_the_learned_potential": {"cubic_cell_side_angstrom": 14.652, "positions_angstrom": {"Ge": [[12.186, 12.476, 9.257], [5.138, 7.828, 13.608], [9.555, 1.517, 2.741], [7.966, 8.241, 1.056], [9.202, 4.671, 9.24], [10.306, 10.497, 6.259], [7.206, 9.545, 5.167], [13.774, 6.278, 12.349], [13.949, 2.751, 12.562], [11.054, 0.175, 6.026], [6.827, 10.563, 7.354], [2.121, 8.13, 12.856], [2.938, 2.392, 11.986], [5.716, 14.622, 12.358], [2.432, 13.811, 13.741], [0.744, 6.639, 6.717], [1.001, 7.614, 9.602], [10.893, 8.791, 3.088], [12.751, 5.593, 9.236], [3.083, 2.017, 4.687], [12.962, 0.365, 10.9], [6.078, 6.76, 8.569], [5.145, 10.268, 11.197], [5.353, 13.151, 9.057], [3.695, 1.759, 8.241], [9.007, 2.365, 6.454], [0.55, 11.818, 1.239], [14.294, 5.05, 4.393]], "Sb": [[1.534, 12.286, 7.846], [2.958, 5.386, 1.993], [4.412, 0.785, 1.284], [2.121, 13.176, 4.124], [12.118, 11.479, 2.685], [8.022, 3.301, 12.505]], "Se": [[11.951, 10.276, 9.702], [3.469, 9.378, 14.343], [2.655, 7.298, 7.915], [8.406, 3.015, 4.223], [13.842, 9.916, 1.571], [0.399, 4.312, 6.558], [13.925, 13.497, 2.235], [5.537, 9.642, 3.463], [10.74, 5.594, 7.695], [14.247, 13.169, 10.217], [0.866, 12.057, 13.532], [2.724, 11.609, 2.15], [2.409, 0.142, 11.558], [6.819, 8.995, 12.485], [1.378, 3.521, 13.354], [5.418, 9.234, 8.785], [13.758, 7.772, 8.095], [0.24, 7.418, 14.101], [5.6, 0.813, 9.317], [11.438, 8.569, 5.525], [5.957, 12.701, 6.854], [3.14, 3.456, 9.853], [7.557, 3.603, 7.854], [4.52, 2.996, 6.445], [12.678, 4.493, 13.504], [13.927, 2.422, 10.201], [10.888, 14.391, 9.916], [13.051, 0.667, 13.254], [1.824, 0.606, 0.864], [3.738, 6.487, 12.228], [6.202, 6.605, 0.667], [4.394, 14.516, 4.111], [11.131, 14.624, 3.624], [4.687, 13.095, 14.156], [8.803, 7.48, 3.107], [9.046, 10.463, 8.293], [0.869, 5.593, 10.829], [8.874, 11.143, 4.474], [8.77, 0.023, 6.686], [3.3, 12.132, 9.705], [1.315, 9.453, 11.015], [0.416, 7.352, 4.486], [12.032, 7.17, 11.073]], "Te": [[8.84, 4.37, 0.362], [12.23, 12.455, 6.525], [10.423, 12.325, 0.565], [0.609, 3.87, 2.334], [4.707, 3.323, 2.799], [10.945, 2.733, 0.95], [2.697, 10.947, 5.723], [8.427, 0.497, 13.399], [12.309, 6.74, 2.088], [11.747, 5.005, 4.156], [10.333, 3.055, 10.94], [3.514, 6.632, 4.502], [1.625, 0.425, 7.302], [7.957, 6.5, 10.553], [6.98, 12.26, 10.847], [7.631, 0.26, 1.39], [6.165, 5.593, 4.532], [9.907, 9.851, 12.168], [11.571, 2.689, 6.884], [7.702, 7.142, 6.287], [4.948, 2.611, 13.584], [11.887, 11.555, 13.032], [10.052, 7.983, 14.157], [6.872, 10.581, 1.526]]}}, "structure_relaxed_by_dft": {"cubic_cell_side_angstrom": 14.731, "positions_angstrom": {"Ge": [[12.206, 12.573, 9.502], [5.107, 7.91, 13.91], [9.563, 1.51, 2.691], [8.064, 8.385, 1.131], [9.155, 4.65, 9.261], [10.498, 10.696, 6.218], [7.629, 9.98, 4.532], [13.891, 6.326, 12.463], [14.225, 2.774, 12.659], [10.986, 0.087, 5.96], [7.054, 9.861, 7.024], [2.095, 8.169, 13.033], [3.12, 2.363, 12.013], [5.878, 14.555, 12.224], [2.552, 13.949, 13.779], [0.536, 6.736, 6.779], [0.894, 7.705, 9.689], [11.104, 9.003, 3.088], [12.443, 5.686, 9.506], [3.282, 1.986, 4.6], [13.14, 0.395, 11.06], [5.355, 6.595, 9.27], [5.074, 10.233, 11.372], [5.362, 12.798, 8.8], [3.732, 1.619, 8.158], [8.974, 2.29, 6.427], [0.782, 11.965, 1.304], [14.245, 4.977, 4.496]], "Sb": [[1.436, 12.323, 7.805], [2.853, 5.272, 1.995], [4.649, 0.806, 1.277], [2.374, 13.531, 4.03], [12.488, 11.702, 2.832], [7.991, 3.014, 12.177]], "Se": [[11.873, 10.379, 9.831], [3.386, 9.455, 14.539], [2.473, 7.559, 7.883], [8.346, 2.938, 4.199], [14.142, 10.077, 1.65], [0.31, 4.386, 6.702], [14.353, 13.646, 2.493], [5.949, 10.617, 3.003], [10.498, 6.103, 8.012], [14.346, 13.23, 10.338], [0.919, 12.227, 13.669], [2.994, 11.869, 2.106], [2.411, 0.16, 11.587], [6.749, 8.809, 12.524], [1.585, 3.58, 13.369], [5.533, 9.087, 9.165], [13.666, 7.817, 8.255], [0.244, 7.409, 14.274], [5.72, 0.416, 8.682], [11.703, 8.809, 5.494], [5.941, 11.991, 6.661], [3.358, 3.321, 9.841], [7.566, 3.493, 7.87], [4.387, 3.138, 6.505], [12.885, 4.478, 13.581], [14.123, 2.425, 10.307], [11.006, 14.559, 10.147], [13.319, 0.716, 13.415], [2.026, 0.688, 0.843], [3.727, 6.484, 12.555], [6.172, 6.856, 1.008], [4.828, 14.684, 4.083], [11.369, 0.182, 3.584], [4.815, 13.17, 14.058], [8.766, 8.019, 3.467], [9.182, 10.227, 8.142], [0.873, 5.656, 10.88], [9.311, 11.697, 4.424], [8.689, 14.652, 6.522], [3.259, 12.066, 9.609], [1.319, 9.488, 11.168], [0.164, 7.316, 4.493], [12.147, 7.422, 11.381]], "Te": [[8.527, 4.176, 0.014], [12.358, 12.657, 6.722], [11.119, 12.907, 0.663], [0.551, 3.7, 2.516], [4.834, 3.361, 2.762], [10.751, 2.827, 0.813], [2.385, 11.126, 5.48], [8.404, 0.126, 13.499], [11.933, 6.605, 2.141], [11.688, 4.849, 4.266], [10.584, 3.259, 10.907], [3.332, 6.734, 4.402], [1.612, 0.397, 7.197], [7.639, 5.942, 10.922], [6.96, 12.18, 10.777], [7.739, 14.724, 1.49], [6.024, 5.872, 4.611], [9.509, 10.237, 12.896], [11.547, 2.462, 6.932], [6.816, 7.064, 6.925], [5.145, 2.632, 13.576], [11.927, 11.537, 13.169], [10.033, 7.844, 14.233], [7.536, 10.911, 0.974]]}}, "run_times": ["melt and quench on a learned NEP in LAMMPS, and an anneal on PET-MAD-S 1.6, 6 runs (99 to 101 atoms): 776 to 951 s each on 4 vCPUs (AMD EPYC).", "r²SCAN+rVV10 relaxation in VASP, 6 runs (99 to 101 atoms): 464 to 2,030 s each on 16 vCPUs (AMD EPYC, Intel Xeon).", "r²SCAN response to a field in VASP, 4 runs (99 to 101 atoms): 1,274 to 2,833 s each on 16 vCPUs (AMD EPYC, Intel Xeon).", "r²SCAN+rVV10 force constants in VASP, 4 runs (99 to 101 atoms): 488 to 837 s each on 16 vCPUs (AMD EPYC).", "r²SCAN+rVV10 elastic constants in VASP, 6 runs (99 to 101 atoms): 639 to 1,418 s each on 16 vCPUs (AMD EPYC, Intel Xeon).", "HSE06 levels in VASP, 4 runs (99 to 101 atoms): 141 to 250 s each on 16 vCPUs (AMD EPYC, Intel Xeon).", "r²SCAN optical spectrum in VASP, 4 runs (99 to 101 atoms): 428 to 678 s each on 16 vCPUs (AMD EPYC, Intel Xeon)."]}